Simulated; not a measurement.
{"formula": "Mg9Si5", "space_group": "P6_3/m", "property": "surface energy and work function", "of": {"face": "(1 1 -2 3)", "termination": "Si, with Mg2Si3 at 0.15 Å, Si at 0.28 Å and Mg at 0.36 Å beneath it as cut"}, "method": {"name": "r²SCAN on a slab", "program": "dft", "known_error": "In our r²SCAN tests, work functions were 0.2 eV too low on average and up to 0.7 (37 faces of 16 crystals), and five elements' mean surface energies within 21% of measurement; compounds' are untested."}, "notes": ["The surface stress is rough: in our test on one face of a metal, it went from 0.8 to 1.9 N/m with the mesh and the thickness.", "The cut breaks 17.4 Mg–Mg (3.01 to 3.34 Å), 16.9 Mg–Si (2.65 to 2.91 Å) and 0.5 Si–Si (2.48 Å) bonds per nm², for the two new faces together.", "The slab is bare and stoichiometric. A learned potential (PET-OMat) chose its cut and starting positions, from which r²SCAN relaxed it. A reconstruction may have been missed, and no other thickness was tried."], "caution": "The crystal's structure or ground state is in some doubt; see the notes after the results.", "structure": {"cell": {"a": 7.141, "c": 12.287}, "sites": [["Mg", "6h", 0.3459, 0.0719, 0.25], ["Mg", "12i", 0.0843, 0.679, 0.0831], ["Si", "2c", "1/3", "2/3", 0.25], ["Si", "4e", 0, 0, 0.1007], ["Si", "4f", "1/3", "2/3", 0.5871]], "relaxed_in": "r²SCAN", "starting_structure": "a calculated one from the Materials Project", "slab": {"atoms": 112, "thickness_A": 10.8, "surface_cell": {"a": 12.37, "b": 17.43, "gamma": 69.2}}}, "values": {"surface_energy_J_per_m2": 0.87, "work_function_eV": 3.96, "tensile_surface_stress_averaged_over_directions_N_per_m": 0.5, "outer_atoms_move_out_from_slab_middle_A": {"Si": -0.36}}, "ground_state": {"method": "r²SCAN", "program": "dft", "energy_above_hull_meV_per_atom": 70, "magnetic_order": "none"}, "notes_on_the_results": {"notes": ["The remaining notes are on the crystal's structure and ground state.", "Learned potentials relaxed some other structures of this formula and put them higher, and DFT didn't calculate them, so one may still be lower.", "In r²SCAN, a gap as narrow as this crystal's is often half the real one, or less."]}, "run_times": {"this_property": ["The learned potential PET-OMat, first guess at the structure, which DFT may not use (28 atoms): 12 s on 4 vCPUs (AMD EPYC).", "The learned potential PET-OMat, screening and relaxations of candidate slabs, 4 runs: from 52 s (at most 128 atoms, 1 face) to 5.4 min (at most 200 atoms, 3 faces) on 16 vCPUs, summing to 14 min.", "r²SCAN relaxation in a fixed cell, 6 runs (cell with vacuum): from 80 s (28 atoms, 36 k-points, 5 steps) to 33 min (112 atoms, 9 k-points, 6 steps) on 16 vCPUs, summing to 56 min.", "r²SCAN single point, 10 runs: from 17 s (28 atoms, 384 k-points) to 12 min (112 atoms, 20 k-points, cell with vacuum) on 16 vCPUs, summing to 28 min.", "r²SCAN single point with band energies, 3 runs (cell with vacuum): from 24 s (28 atoms, 64 k-points, bands at 8 k-points) to 8.7 min (56 atoms, 40 k-points, bands at 17 k-points) on 16 vCPUs (Intel Xeon), summing to 9.8 min.", "Together these used 29 vCPU-hours.", "These runs were for 6 cuts of its faces together."]}}